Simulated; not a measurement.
{"formula": "GdPdSbO6", "space_group": "P312", "property": "Mössbauer parameters", "of": {"nucleus": "155Gd"}, "method": {"name": "r²SCAN", "program": "dft", "known_error": "In our tests its isomer shifts missed 17 measured ones by 0.02 mm/s on average, of a range of 0.7."}, "notes": ["The parameters are for atoms at rest. Velocities are for the γ ray of 86.5 keV. The coupling is eQVzz, for the ground level's tabulated quadrupole moment Q of +1270 mb (Stone, IAEA, INDC(NDS)-0833, 2021).", "The isomer shift is against a source in SmPd₃, from the density at the nucleus by a straight line that is fitted to the measured shifts of 17 sites. Thirteen of those sites are in closely related silicides, and none is in an oxide. In our tests on three metals, Vzz was 0.4 to 1.6 times the measured one.", "Spin–orbit coupling is left out, which can move the gradients at and beside Gd and Sb. In our tests it moved some heavy elements' by next to nothing, and Bi's in Bi₂Se₃ by over half.", "The gradients are those of the magnetic state, whose order, uneven filling of the orbitals or slight distortion can give a site a gradient or an asymmetry that the structure's symmetry forbids.", "The remaining notes are on the crystal's structure and ground state.", "The gap in r²SCAN is typically 20 to 30% too narrow, by our tests.", "r²SCAN can choose the wrong magnetic order, or give one to a crystal that really has none."], "caution": "The crystal's structure or ground state is in some doubt; see the notes after the results.", "values": {"sites": {"Gd": {"isomer_shift_mm_per_s": 0.53, "quadrupole_coupling_mm_per_s": -4.24, "Vzz_1e21_V_per_m2": -9.63, "asymmetry": 0, "Vzz_axis": "along c"}}}, "structure": {"cell": {"a": 5.199, "c": 4.969}, "sites": [["Gd", "1a", 0, 0, 0], ["Pd", "1d", "1/3", "2/3", 0.5], ["Sb", "1f", "2/3", "1/3", 0.5], ["O", "6l", 0.3607, 0.0015, 0.28]], "relaxed_in": "r²SCAN", "starting_structure": "a guess, made by putting other elements into another crystal's structure, and relaxing or resizing it with learned potentials"}, "ground_state": {"method": "r²SCAN", "program": "dft", "energy_above_hull_meV_per_atom": 0, "magnetic_order": "ferromagnetic", "kind_of_order_is_decided_in_this_method": false}, "notes_on_the_results": {"notes": ["No hyperfine field is given, since in our tests at Eu and Gd its contact part was 3 to 8 times the whole measured field.", "The remaining notes are on the crystal's structure and ground state.", "The magnetic order is undecided, since the lowest states are too close to rank with confidence."]}, "run_times": {"this_property": ["r²SCAN single point with electric field gradients (9 atoms, 384 k-points, spin-polarised): 3.3 min on 4 vCPUs (Intel Xeon)."]}}